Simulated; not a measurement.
{"formula": "SrGa", "space_group": "Cmcm", "property": "electric field gradients and quadrupole couplings", "method": {"name": "r²SCAN", "program": "dft", "known_error": "In our tests on 74 crystals, 83 quadrupole couplings of various elements lay typically 10% from the measured ones, and within 25% four times in five, though small ones can be far off."}, "notes": ["The gradients are for atoms at rest. Vzz is the tensor's principal value of largest size. A coupling is the size of eQVzz/h, for the isotope's tabulated quadrupole moment Q (Stone, IAEA, INDC(NDS)-0833, 2021). A site's number counts its element's sites in the structure's order."], "caution": "Some of these results are doubtful; see the notes after them.", "structure": {"cell": {"a": 4.798, "b": 14.327, "c": 7.316}, "sites": [["Sr", "4c", 0, 0.0583, 0.25], ["Sr", "4c", 0, 0.7809, 0.25], ["Ga", "8f", 0, 0.4169, 0.0753]], "relaxed_in": "r²SCAN", "starting_structure": "a calculated one from the Alexandria database"}, "values": {"sites": {"Sr1": {"Vzz_1e21_V_per_m2": 6.28, "asymmetry": 0.03, "isotope": "87Sr", "quadrupole_coupling_size_MHz": 46.3, "highest_NQR_line_MHz": 7.72}, "Sr2": {"Vzz_1e21_V_per_m2": -1.72, "asymmetry": 0.57, "isotope": "87Sr", "quadrupole_coupling_size_MHz": 12.7, "highest_NQR_line_MHz": 2.06}, "Ga": {"Vzz_1e21_V_per_m2": -4.9, "asymmetry": 0.3, "Vzz_axis": "along c (towards a neighbouring Ga)", "isotope": "69Ga", "quadrupole_coupling_size_MHz": 20.3, "highest_NQR_line_MHz": 10.3}}}, "ground_state": {"method": "r²SCAN", "program": "dft", "energy_above_hull_meV_per_atom": 57, "magnetic_order": "none"}, "notes_on_the_results": {"notes": ["By Löwdin's projections, Ga's p orbital along the axis of Vzz holds 0.80 electrons, and the two across it 0.79 each on average. These counts move charge from anions to cations, so they compare only between sites with like neighbours, and to about 0.03 electron. In our tests an imbalance of under 0.2 electron followed the gradient poorly.", "At Sr1 and Sr2, a coarser mesh of k-points may change the gradient by up to a quarter, or by 0.04 × 10²¹ V/m² where it is small.", "The remaining notes are on the crystal's structure and ground state.", "Another structure of this formula, one built by analogy with a form of SrIn, in space group Cmcm too but with its atoms arranged differently, lies 32 meV per atom below the crystal."]}, "run_times": {"this_property": ["r²SCAN single point with electric field gradients, 2 runs (8 atoms): 16 s (750 k-points) and 37 s (1,536 k-points) on 16 vCPUs (Intel Xeon).", "r²SCAN single point (8 atoms, 384 k-points): 59 s on 4 vCPUs (Intel Xeon).", "Together these used 18 vCPU-minutes."]}}